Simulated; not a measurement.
{"formula": "C10H10N4O6Zn", "space_group": "P2_1/c", "property": "Bader charges", "method": {"name": "r²SCAN+rVV10, with Bader's analysis of the density", "program": "our DFT code", "known_error": "In our tests on over 100 crystals, our DFT code's and VASP's mean charges of an element differed by 0.01 e in the median, and by about 0.3 e at most, in perchlorates, where our DFT code's match a calculation with all the electrons."}, "notes": ["Sites are numbered by element in the order of the structure's list, and are given only where an element's atoms differ by 0.05 e or more.", "A Bader charge is not an oxidation state: in a salt it's usually smaller, and in an alloy it also counts how the atoms share the space.", "Our own script averages the atoms' charges, and gives any maximum of the density on a bond between two like atoms of a non-metal or metalloid to those atoms.", "The remaining notes are on the crystal's structure and ground state.", "In a crystal of molecules, the gap in r²SCAN+rVV10 was typically 35 to 45% narrower than by G₀W₀ in our tests."], "values": {"mean_charges_e": {"Zn": 1.38, "C": 0.57, "O": -1.26, "N": -0.71, "H": 0.33}, "charges_of_unlike_sites_e": {"C1": 0.53, "C2": 0.01, "C3": 1.78, "C4": -0.01, "C5": 0.54, "N1": -0.76, "N2": -0.65, "H1": 0.15, "H2": 0.09, "H3": 0.63, "H4": 0.14, "H5": 0.64}, "mean_basin_volumes_Å3": {"Zn": 9.1, "C": 8.7, "O": 15.9, "N": 12.0, "H": 3.9}}, "structure": {"cell": {"a": 5.167, "b": 11.639, "c": 9.521, "beta": 103.78}, "sites": [["Zn", "2a", 0, 0, 0], ["C", "4e", 0.0032, 0.2332, 0.0974], ["C", "4e", 0.0562, 0.1498, 0.6157], ["C", "4e", 0.1857, 0.6704, 0.3288], ["C", "4e", 0.2259, 0.103, 0.5394], ["C", "4e", 0.3306, 0.1751, 0.4503], ["O", "4e", 0.2141, 0.5632, 0.3548], ["O", "4e", 0.2982, 0.7265, 0.25], ["O", "4e", 0.3294, 0.5391, 0.6829], ["N", "4e", 0.1164, 0.1694, 0.0125], ["N", "4e", 0.279, 0.2129, 0.9383], ["H", "4e", 0.0335, 0.5989, 0.8135], ["H", "4e", 0.2774, 0.0127, 0.5484], ["H", "4e", 0.3544, 0.6217, 0.6984], ["H", "4e", 0.4608, 0.1454, 0.3837], ["H", "4e", 0.4987, 0.508, 0.669]], "relaxed_in": "r²SCAN+rVV10", "starting_structure": "a measured one from the Crystallography Open Database"}, "ground_state": {"method": "r²SCAN+rVV10", "program": "our DFT code", "energy_above_hull_meV_per_atom": 236, "magnetic_order": "none"}, "notes_on_the_results": {"notes": ["The remaining notes are on the crystal's structure and ground state.", "Its volume ends 5% smaller than in the measured structure from which it began. The calculation leaves out thermal and zero-point expansion."]}, "run_times": {"this_property": ["Our DFT code, r²SCAN+rVV10 single point with Bader charges (62 atoms, 72 k-points): 21 s on 16 vCPUs (AMD EPYC)."]}}